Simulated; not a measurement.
{"formula": "La3Rh2Ga3", "space_group": "P-62m", "property": "electric field gradients and quadrupole couplings", "method": {"name": "r²SCAN", "program": "dft", "known_error": "In our tests on 74 crystals, 83 quadrupole couplings of various elements lay typically 10% from the measured ones, and within 25% four times in five, though small ones can be far off."}, "notes": ["The gradients are for atoms at rest. Vzz is the tensor's principal value of largest size. A coupling is the size of eQVzz/h, for the isotope's tabulated quadrupole moment Q (Stone, IAEA, INDC(NDS)-0833, 2021)."], "caution": "Some of these results are doubtful; see the notes after them.", "values": {"sites": {"La": {"Vzz_1e21_V_per_m2": 9.33, "asymmetry": 0.38, "isotope": "139La", "quadrupole_coupling_size_MHz": 46.5, "highest_NQR_line_MHz": 9.81}, "Rh": {"Vzz_1e21_V_per_m2": 11.9, "asymmetry": 0.0}, "Ga": {"Vzz_1e21_V_per_m2": -8.62, "asymmetry": 0.18, "Vzz_axis": "at right angles to c", "isotope": "69Ga", "quadrupole_coupling_size_MHz": 35.6, "highest_NQR_line_MHz": 17.9}}}, "structure": {"cell": {"a": 7.468, "c": 4.106}, "sites": [["La", "3f", 0.3582, 0, 0], ["Rh", "2d", "1/3", "2/3", 0.5], ["Ga", "3g", 0.6811, 0, 0.5]], "relaxed_in": "r²SCAN", "starting_structure": "a guess, made by putting other elements into a known structure and scaling its cell"}, "ground_state": {"method": "r²SCAN", "program": "dft", "energy_above_hull_meV_per_atom": 139, "magnetic_order": "none"}, "notes_on_the_results": {"notes": ["By Löwdin's projections, Ga's p orbital along the axis of Vzz holds 0.79 electrons, and the two across it 0.68 each on average. These counts move charge from anions to cations, so they compare only between sites with like neighbours, and to about 0.03 electron. In our tests an imbalance of under 0.2 electron followed the gradient poorly.", "At La and Rh, a coarser mesh of k-points may change the gradient by up to a quarter, or by 0.04 × 10²¹ V/m² where it is small.", "The remaining notes are on the crystal's structure and ground state.", "The crystal's relaxation moved far from the starting structure."]}, "run_times": {"this_property": ["r²SCAN single point with electric field gradients (8 atoms, 2,420 k-points): 39 s on 16 vCPUs (Intel Xeon).", "r²SCAN single point with electric field gradients (8 atoms, 1,296 k-points): 76 s on 4 vCPUs (Intel Xeon).", "r²SCAN single point (8 atoms, 588 k-points): 44 s on 4 vCPUs (Intel Xeon).", "Together these used 18 vCPU-minutes."]}}